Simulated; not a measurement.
{"material": "amorphous SiO₂/largely crystalline HfO₂ with an oxide layer of 75% La and 25% P", "family": "dipole layers between amorphous silica and largely crystalline hafnia", "design": {"dopant": "La", "codopant": "P", "share": 25}, "added_cations_1e14_per_cm2": {"La": 5.44, "P": 1.81}, "method": "Learned potentials made this structure. NEP89 quenched the two films, and PET-MAD relaxed them, and then, with every mass set to 25 u, melted the middle of the stack at 5000 K, held it at 3200 K for 4.5 ps, cooled it to 1400 K in 9 ps and then to 100 K, and relaxed it. r²SCAN at 500 eV (PAW, Γ point, dipole correction) then relaxed it for up to 12 steps, towards 0.12 eV/Å. Atoms tagged 0 stayed where the potentials put them, and those tagged 2 moved as one body. The undoped stacks' and crystalline oxides' values were calculated beforehand in the DFT code, with the same PAW files. A threshold shift is the vacuum step of a blank, which is the same stack with a layer of HfO₂, less this stack's. In trials with P alone, no chain of bonds joined the silica to the hafnia in 3 of 16 cells. The shift of such a cell is that of two separate faces with the oxide between them, and not of a bonded gate stack.", "check_against_measurements": "This method missed its check: for six elements, differences between mean shifts were 0.32 V off, where 0.25 was allowed and predicting no change gives 0.44. That supports a large change's direction, and not its size. The other quantities are unchecked. No measured shift was compared for P.", "limits": "There is no silicon channel, gate metal or fixed charge, and the layer was put at the interface by hand. The potentials have no explicit long-range electrostatics. PET-MAD's energies favour large dipoles more than r²SCAN's do, so it probably exaggerates differences between layers. The slab's free faces can set its gap. The melt's height is fixed by an assumed volume for each oxide, which the added thickness mostly repeats.", "note": "This is one small glass. Its step scatters from glass to glass by 0.6 to 1.2 V, depending on the layer, so only the mean of many is a prediction. A state's shares are as the DFT code divides it among the atoms, and another division would give other shares.", "zero_of_the_shifts": "The blank only adds HfO₂ to HfO₂, which should shift nothing, yet its vacuum step lies 0.26 ± 0.05 V from that of the stack with no layer, for an unknown cause. So the zero of these shifts is unsure by about that much, and those from the blank were mostly more negative than the measured ones.", "threshold_shift_of_all_cells_V": {"mean": -0.515, "standard_error": 0.074, "cells": 128, "mean_from_the_stack_with_no_layer": -0.25}, "r2SCAN": {"vacuum_step_hafnia_less_silica_eV": -0.056, "slab_gap_eV": 3.798, "highest_filled_state_shares": {"O": 0.94, "Si": 0.0, "Hf": 0.06, "P": 0.0, "La": 0.0}, "lowest_empty_state_shares": {"O": 0.64, "Si": 0.23, "Hf": 0.01, "P": 0.0, "La": 0.12}, "threshold_shift_V": -1.589, "largest_force_left_eV_per_angstrom": 2.53, "dopants": {"La": {"effective_coordination_number": 5.0, "oxygen_bond_angstrom": 2.4, "share_of_its_oxygens_on_Si": 0.29, "share_of_its_oxygens_on_Hf": 0.62}, "P": {"effective_coordination_number": 3.97, "oxygen_bond_angstrom": 1.537, "share_of_its_oxygens_on_Si": 0.0, "share_of_its_oxygens_on_Hf": 0.88}}, "Si_O_Si_bridges": 46, "oxygens_on_one_Si": 5, "O_O_bonds": 0}, "structure_from_the_learned_potentials": {"cell_angstrom": [10.5, 10.5, 30.0], "elements": "O O O O O O Si Si Si O O O Si O Si Si Si Si O O O O O Si O O O Si O O Si O O O Si O O O Si O O Si O O O O O Si Si O Si O O O O O Si O O Si O Si O Si Si Si O O Si O O O O Hf Hf O Hf Hf O O Hf O O O Hf O O O O O O O Hf O Hf O O O O O Hf Hf O O O Hf Hf Hf O Hf O Hf O O O Hf O Hf O O O O O Hf O O O O O Hf O O Hf O Hf O O O Hf O O Hf Hf O P O O O La O O La La O O La O O O P O La La O O O", "tags": "1100110000001101000110000111010110110110110000010000101110000101010101111222211212222121212221212122212221121111211212122121111222121111111122121111111111111111111111", "positions_angstrom": [[9.01, 6.785, 17.224], [0.627, 2.911, 13.864], [2.245, 6.961, 6.153], [9.739, 0.756, 5.366], [1.345, 1.177, 11.224], [5.9, 10.452, 10.847], [4.377, 3.445, 6.934], [8.325, 4.834, 6.715], [2.793, 5.748, 7.081], [3.972, 4.904, 6.302], [1.731, 2.239, 9.005], [9.006, 8.667, 5.694], [2.737, 0.339, 11.208], [2.948, 7.444, 10.643], [6.05, 4.673, 8.943], [5.266, 0.052, 12.358], [5.438, 9.182, 6.771], [8.047, 7.608, 6.491], [8.058, 1.578, 7.137], [1.245, 3.71, 11.263], [3.686, 5.017, 11.002], [2.16, 9.079, 7.904], [0.265, 2.458, 6.943], [9.608, 6.411, 8.726], [4.755, 3.789, 8.495], [7.159, 3.933, 9.955], [4.771, 5.95, 13.295], [1.63, 8.275, 11.156], [3.973, 8.956, 6.095], [8.909, 4.644, 11.943], [6.451, 1.424, 7.015], [7.741, 2.467, 12.11], [0.495, 5.446, 12.958], [10.213, 9.863, 7.574], [9.789, 6.138, 11.966], [9.648, 2.618, 10.272], [1.187, 9.284, 5.496], [5.486, 6.054, 9.637], [6.489, 2.589, 13.194], [9.506, 5.06, 7.827], [9.559, 6.212, 10.3], [1.26, 4.042, 12.864], [5.422, 9.258, 8.414], [1.712, 4.614, 7.553], [3.032, 2.526, 6.821], [6.487, 8.022, 6.364], [5.645, 2.652, 6.303], [3.846, 6.26, 9.936], [9.346, 2.083, 6.277], [3.34, 6.514, 8.394], [2.411, 8.58, 6.368], [6.914, 4.845, 7.562], [5.071, 9.155, 13.048], [8.411, 7.38, 8.1], [0.864, 9.279, 10.074], [2.336, 9.47, 12.037], [0.8, 2.46, 10.365], [0.404, 7.352, 8.497], [8.251, 6.157, 5.778], [1.647, 2.975, 7.575], [6.047, 0.08, 6.211], [4.162, 4.695, 12.552], [5.942, 1.275, 8.548], [8.379, 3.5, 10.97], [10.173, 9.781, 5.952], [5.194, 0.063, 9.384], [8.738, 3.546, 5.793], [3.594, 0.234, 9.815], [0.667, 8.96, 8.517], [3.821, 0.901, 12.307], [0.488, 7.539, 11.964], [7.064, 2.882, 14.678], [1.99, 1.286, 16.442], [2.132, 4.445, 23.101], [9.129, 4.439, 23.107], [0.38, 0.304, 22.81], [0.385, 7.029, 24.203], [0.568, 2.958, 20.536], [5.314, 6.813, 20.403], [7.383, 5.554, 22.822], [6.838, 7.463, 16.928], [7.383, 0.305, 22.816], [5.634, 5.885, 24.634], [0.364, 3.026, 22.618], [3.881, 1.776, 24.202], [5.52, 4.181, 20.981], [2.13, 0.636, 24.62], [2.117, 4.237, 21.0], [5.629, 3.073, 24.587], [2.056, 9.44, 20.814], [2.14, 8.329, 24.566], [3.899, 8.278, 22.614], [0.376, 1.777, 24.202], [6.534, 3.53, 18.048], [3.89, 7.031, 24.202], [8.088, 0.386, 19.068], [9.136, 8.326, 24.58], [0.259, 10.068, 14.271], [2.136, 5.889, 24.626], [2.124, 3.075, 24.568], [5.635, 9.69, 23.098], [9.35, 5.481, 19.312], [9.132, 0.631, 24.627], [3.884, 0.305, 22.808], [5.64, 8.327, 24.577], [7.106, 7.721, 20.502], [5.716, 4.96, 19.107], [5.635, 4.44, 23.11], [7.413, 5.605, 15.809], [5.956, 0.038, 18.928], [5.177, 1.527, 19.903], [7.337, 2.433, 16.669], [5.626, 0.63, 24.625], [2.219, 6.889, 20.819], [2.354, 5.41, 16.945], [7.379, 1.777, 24.209], [3.78, 4.212, 19.001], [9.131, 9.69, 23.1], [10.337, 9.455, 18.899], [9.138, 5.883, 24.631], [3.889, 3.026, 22.621], [4.123, 9.666, 18.81], [3.887, 5.553, 22.817], [3.538, 7.027, 16.69], [7.428, 6.04, 19.201], [3.121, 7.348, 18.597], [10.244, 1.22, 19.843], [9.122, 3.074, 24.585], [7.377, 3.024, 22.624], [2.133, 9.695, 23.094], [0.468, 6.628, 19.022], [0.381, 5.551, 22.816], [3.84, 8.248, 20.396], [5.739, 9.346, 20.892], [0.498, 7.998, 20.54], [9.174, 9.656, 20.964], [5.237, 7.89, 15.764], [9.128, 7.076, 20.677], [3.966, 2.885, 20.559], [9.417, 4.21, 20.835], [0.379, 8.276, 22.617], [7.387, 7.031, 24.209], [2.204, 5.531, 19.2], [7.389, 8.275, 22.619], [8.822, 5.479, 16.4], [5.279, 6.196, 17.543], [8.767, 7.011, 12.922], [9.962, 5.33, 15.405], [6.444, 7.413, 13.652], [6.308, 0.846, 17.108], [0.667, 4.054, 18.813], [10.098, 7.846, 14.695], [0.93, 3.456, 16.415], [2.262, 1.853, 20.014], [9.259, 1.953, 16.147], [9.419, 1.364, 14.024], [2.279, 8.399, 15.828], [5.299, 3.486, 12.602], [7.913, 8.317, 15.344], [9.398, 10.455, 19.659], [8.954, 4.317, 17.421], [2.498, 10.295, 14.686], [2.061, 0.168, 18.519], [2.825, 4.136, 13.321], [6.159, 0.997, 13.321], [6.892, 8.578, 18.621]]}, "structure_after_r2SCAN": {"cell_angstrom": [10.5, 10.5, 30.0], "elements": "O O O O O O Si Si Si O O O Si O Si Si Si Si O O O O O Si O O O Si O O Si O O O Si O O O Si O O Si O O O O O Si Si O Si O O O O O Si O O Si O Si O Si Si Si O O Si O O O O Hf Hf O Hf Hf O O Hf O O O Hf O O O O O O O Hf O Hf O O O O O Hf Hf O O O Hf Hf Hf O Hf O Hf O O O Hf O Hf O O O O O Hf O O O O O Hf O O Hf O Hf O O O Hf O O Hf Hf O P O O O La O O La La O O La O O O P O La La O O O", "tags": "1100110000001101000110000111010110110110110000010000101110000101010101111222211212222121212221212122212221121111211212122121111222121111111122121111111111111111111111", "positions_angstrom": [[9.122, 6.635, 16.626], [0.542, 2.842, 13.49], [2.245, 6.961, 6.153], [9.739, 0.756, 5.366], [1.322, 1.192, 11.186], [5.935, 10.513, 10.813], [4.377, 3.445, 6.934], [8.325, 4.834, 6.715], [2.793, 5.748, 7.081], [3.972, 4.904, 6.302], [1.731, 2.239, 9.005], [9.006, 8.667, 5.694], [2.746, 0.422, 11.133], [2.941, 7.534, 10.568], [6.05, 4.673, 8.943], [5.27, 0.182, 12.306], [5.438, 9.182, 6.771], [8.047, 7.608, 6.491], [8.058, 1.578, 7.137], [1.391, 3.764, 11.055], [3.891, 5.338, 11.332], [2.16, 9.079, 7.904], [0.265, 2.458, 6.943], [9.608, 6.411, 8.726], [4.755, 3.789, 8.495], [7.152, 3.961, 9.955], [4.404, 6.007, 14.029], [1.634, 8.351, 11.126], [3.973, 8.956, 6.095], [8.936, 4.65, 11.918], [6.451, 1.424, 7.015], [7.695, 2.492, 12.073], [0.632, 5.477, 12.709], [10.213, 9.863, 7.574], [9.808, 6.132, 11.911], [9.646, 2.646, 10.258], [1.187, 9.284, 5.496], [5.485, 6.072, 9.59], [6.583, 2.684, 13.297], [9.506, 5.06, 7.827], [9.562, 6.218, 10.277], [1.279, 4.015, 12.663], [5.422, 9.258, 8.414], [1.712, 4.614, 7.553], [3.032, 2.526, 6.821], [6.487, 8.022, 6.364], [5.645, 2.652, 6.303], [3.872, 6.329, 9.976], [9.346, 2.083, 6.277], [3.34, 6.514, 8.394], [2.411, 8.58, 6.368], [6.914, 4.845, 7.562], [5.053, 9.262, 12.964], [8.411, 7.38, 8.1], [0.834, 9.335, 10.052], [2.406, 9.538, 11.944], [0.787, 2.47, 10.331], [0.404, 7.352, 8.497], [8.251, 6.157, 5.778], [1.647, 2.975, 7.575], [6.047, 0.08, 6.211], [4.153, 4.834, 12.905], [5.942, 1.275, 8.548], [8.369, 3.509, 10.974], [10.173, 9.781, 5.952], [5.196, 0.074, 9.367], [8.738, 3.546, 5.793], [3.598, 0.271, 9.743], [0.667, 8.96, 8.517], [3.833, 1.032, 12.189], [0.505, 7.627, 11.943], [7.352, 2.79, 14.693], [2.229, 1.214, 16.017], [2.126, 4.479, 22.509], [9.123, 4.473, 22.515], [0.374, 0.337, 22.217], [0.38, 7.062, 23.61], [0.542, 3.044, 19.958], [5.419, 6.814, 19.84], [7.377, 5.588, 22.23], [6.985, 7.432, 16.601], [7.377, 0.339, 22.224], [5.629, 5.918, 24.041], [0.359, 3.059, 22.026], [3.876, 1.809, 23.61], [5.514, 4.196, 20.443], [2.124, 0.669, 24.027], [2.114, 4.297, 20.393], [5.623, 3.107, 23.994], [2.069, 9.435, 20.23], [2.134, 8.362, 23.973], [3.893, 8.311, 22.021], [0.37, 1.81, 23.609], [6.735, 3.331, 17.978], [3.884, 7.064, 23.609], [8.147, 0.61, 18.31], [9.13, 8.36, 23.987], [0.458, 9.948, 14.132], [2.13, 5.922, 24.033], [2.118, 3.109, 23.976], [5.63, 9.724, 22.505], [9.41, 5.539, 18.676], [9.126, 0.664, 24.035], [3.879, 0.339, 22.215], [5.634, 8.36, 23.985], [7.184, 7.78, 19.974], [5.815, 4.936, 18.59], [5.629, 4.473, 22.518], [7.493, 5.649, 15.123], [5.866, 0.01, 18.414], [5.07, 1.447, 19.442], [7.619, 2.19, 16.68], [5.621, 0.664, 24.032], [2.27, 6.906, 20.167], [2.412, 5.229, 16.378], [7.373, 1.81, 23.617], [3.875, 4.218, 18.42], [9.125, 9.723, 22.508], [10.297, 9.522, 18.349], [9.132, 5.917, 24.039], [3.884, 3.06, 22.028], [4.096, 9.59, 18.229], [3.881, 5.586, 22.225], [3.786, 6.7, 15.894], [7.477, 6.171, 18.53], [3.39, 7.134, 17.894], [10.231, 1.241, 19.404], [9.117, 3.107, 23.992], [7.372, 3.057, 22.032], [2.128, 9.728, 22.501], [0.536, 6.693, 18.387], [0.376, 5.585, 22.224], [3.892, 8.161, 19.763], [5.727, 9.344, 20.328], [0.559, 7.994, 19.953], [8.906, 9.744, 20.305], [5.389, 8.058, 15.525], [9.192, 7.098, 20.084], [3.967, 2.921, 19.993], [9.407, 4.29, 20.24], [0.374, 8.31, 22.024], [7.382, 7.064, 23.616], [2.273, 5.527, 18.518], [7.383, 8.308, 22.026], [8.824, 5.328, 15.785], [5.492, 5.949, 16.841], [8.8, 7.03, 12.808], [10.027, 5.098, 14.913], [6.536, 7.466, 13.498], [6.184, 0.856, 16.653], [0.616, 4.111, 18.212], [10.357, 7.778, 14.556], [1.114, 3.314, 15.921], [2.227, 1.963, 19.409], [9.544, 1.739, 15.975], [9.494, 1.108, 13.888], [2.356, 8.05, 15.245], [5.45, 3.79, 12.91], [7.985, 8.392, 15.039], [9.347, 10.54, 19.063], [8.802, 4.239, 16.878], [2.827, 10.083, 14.476], [2.05, 0.205, 18.098], [2.782, 4.024, 13.317], [6.075, 1.132, 13.316], [7.022, 8.704, 18.152]]}, "run_times": ["melt and quench of 2 cells with the learned potential PET-MAD, 64 runs (166 atoms): 2,518 to 6,995 s each on 4 vCPUs (AMD EPYC, Intel Xeon).", "r²SCAN relaxation, 128 runs (166 atoms): 120 to 967 s each on 16 vCPUs (AMD EPYC, Intel Xeon).", "HSE06 single point, 4 runs (166 atoms): 465 to 1,938 s each on 16 vCPUs (AMD EPYC, Intel Xeon)."]}